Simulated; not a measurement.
{"formula": "Pb3SnTe4", "space_group": "P4/mmm", "property": "infrared spectrum", "method": {"name": "r²SCAN+rVV10, from the harmonic vibrations at Γ and the Born charges, with the response to a field in r²SCAN", "program": "dft", "known_error": "In our tests of r²SCAN on 200 measured infrared and Raman lines of 41 crystals, half of the frequencies were within 1.6% and nine in ten within 7%, soft ones worst, but no intensity was compared with a measurement."}, "notes": ["By symmetry, the optical modes are 2A1g + 2Eg, seen in Raman spectra alone; and 5A2u + 5Eu, seen in infrared spectra alone.", "The lines are at their harmonic, transverse frequencies, and a negative one is imaginary. Stability away from Γ wasn't calculated. Intensities are areas, averaged over directions and for a mole of the formula as it's written. A relative one has the largest as 100, and is null where symmetry forbids the line. Brackets give the direction of the field that is absorbed. Only the main shares of the kinetic energy are given.", "The remaining notes are on the crystal's structure and ground state.", "Without spin–orbit coupling, the gap in r²SCAN+rVV10 of a compound of Pb, Bi or Po can be far wider than the real one, as it is in PbTe and Bi₂Te₃.", "With spin–orbit coupling a gap in r²SCAN+rVV10 is usually too narrow, so it needn't be nearer the real one than the gap without."], "caution": "Some of these results are doubtful; see the notes after them.", "structure": {"cell": {"a": 4.563, "c": 12.904}, "sites": [["Pb", "1a", 0, 0, 0], ["Pb", "2h", 0.5, 0.5, 0.2508], ["Sn", "1b", 0, 0, 0.5], ["Te", "1c", 0.5, 0.5, 0], ["Te", "1d", 0.5, 0.5, 0.5], ["Te", "2g", 0, 0, 0.2534]], "relaxed_in": "r²SCAN+rVV10", "starting_structure": "a calculated one from the Materials Project"}, "values": {"infrared_active_lines": 10, "strongest_line_cm-1": null, "as_calculated_for_the_unstable_structure": {"strongest_line_cm-1": null, "its_intensity_km_per_mol": null, "total_intensity_km_per_mol": 6179, "highest_polar_longitudinal_frequency_cm-1": 122, "lines": [{"frequency_cm-1": -40, "symmetry": "Eu (⊥ c)", "relative_intensity": 100, "raman_active": false, "kinetic_energy": "Sn 56%, Te 42%"}, {"frequency_cm-1": -6, "symmetry": "A2u (∥ c)", "relative_intensity": 64, "raman_active": false, "kinetic_energy": "Te 53%, Pb 33%"}, {"frequency_cm-1": 24, "symmetry": "Eg", "relative_intensity": null, "raman_active": true, "kinetic_energy": "Pb 78%, Te 22%"}, {"frequency_cm-1": 25, "symmetry": "Eu (⊥ c)", "relative_intensity": 0, "raman_active": false, "kinetic_energy": "Pb 75%, Te 22%"}, {"frequency_cm-1": 29, "symmetry": "Eu (⊥ c)", "relative_intensity": 10, "raman_active": false, "kinetic_energy": "Pb 35%, Te 34%, Sn 31%"}, {"frequency_cm-1": 37, "symmetry": "A2u (∥ c)", "relative_intensity": 3, "raman_active": false, "kinetic_energy": "Pb 75%, Te 16%"}, {"frequency_cm-1": 55, "symmetry": "Eu (⊥ c)", "relative_intensity": 35, "raman_active": false, "kinetic_energy": "Te 78%, Pb 22%"}, {"frequency_cm-1": 67, "symmetry": "Eg", "relative_intensity": null, "raman_active": true, "kinetic_energy": "Te 78%, Pb 22%"}, {"frequency_cm-1": 70, "symmetry": "Eu (⊥ c)", "relative_intensity": 2, "raman_active": false, "kinetic_energy": "Te 84%, Pb 16%"}, {"frequency_cm-1": 72, "symmetry": "A1g", "relative_intensity": null, "raman_active": true, "kinetic_energy": "Pb 91%"}, {"frequency_cm-1": 77, "symmetry": "A2u (∥ c)", "relative_intensity": 2, "raman_active": false, "kinetic_energy": "Te 90%"}, {"frequency_cm-1": 80, "symmetry": "A2u (∥ c)", "relative_intensity": 1, "raman_active": false, "kinetic_energy": "Sn 57%, Pb 29%"}, {"frequency_cm-1": 99, "symmetry": "A1g", "relative_intensity": null, "raman_active": true, "kinetic_energy": "Te 91%"}, {"frequency_cm-1": 110, "symmetry": "A2u (∥ c)", "relative_intensity": 1, "raman_active": false, "kinetic_energy": "Te 85%"}]}}, "ground_state": {"method": "r²SCAN+rVV10", "program": "dft", "energy_above_hull_meV_per_atom": 5, "magnetic_order": "none"}, "notes_on_the_results": {"notes": ["The mode at 40i cm⁻¹ would give the strongest line if its frequency were real. No line or strength counts as a value, since the structure is unstable.", "The Born charges, as means over directions and each element's atoms, are 5.95 for Pb, 6.86 for Sn and −6.18 for Te.", "An imaginary frequency means that in r²SCAN+rVV10 the crystal would distort along that vibration. Moving the atoms along the vibration at 40i cm⁻¹ would lower the space group to Amm2 or Pmm2, or further, depending on how its components are combined.", "Spin–orbit coupling closes the gap in r²SCAN+rVV10, so these values, which leave it out, may be far off."]}, "run_times": {"this_property": ["r²SCAN+rVV10 finite-difference Γ-point phonons with their ground state (8 atoms, 128 k-points): 39 s on 16 vCPUs (AMD EPYC).", "r²SCAN DFPT permittivity and Born charges with their ground state (8 atoms, 128 k-points, 1,024-point k-mesh for the density and further k-points of its own for the field's response): 58 s on 16 vCPUs (AMD EPYC).", "Together these used 26 vCPU-minutes."]}}